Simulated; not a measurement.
{"formula": "V6O13", "space_group": "Cm", "property": "electric field gradients and quadrupole couplings", "method": {"name": "r²SCAN+U (U = 1 eV on V)", "program": "dft", "known_error": "In our tests on 74 crystals, none a known magnet or with a U, 83 quadrupole couplings lay typically 10% from the measured ones, but small ones can be far off, and in four salts with nearly degenerate d orbitals Fe's Mössbauer splittings were mostly 1.6 to 3 times too large."}, "notes": ["The gradients are for atoms at rest. Vzz is the tensor's principal value of largest size. A coupling is the size of eQVzz/h, for the isotope's tabulated quadrupole moment Q (Stone, IAEA, INDC(NDS)-0833, 2021). A site's number counts its element's sites in the structure's order.", "The gradients are those of the magnetic state, whose order, uneven filling of the orbitals or slight distortion can give a site a gradient or an asymmetry that the structure's symmetry forbids. Where it makes a site's atoms differ, the largest is given. An NQR line leaves out the hyperfine field of that order, which would split it.", "The remaining notes are on the crystal's structure and ground state.", "r²SCAN+U can choose the wrong magnetic order, or give one to a crystal that really has none.", "A U can give moments to a compound with one d electron that really has none, as it does the metal SrVO₃, and VO₂, whose ions really pair."], "caution": "Some of these results are doubtful; see the notes after them.", "values": {"sites": {"V1": {"Vzz_1e21_V_per_m2": 2.59, "asymmetry": 1.0, "isotope": "51V", "quadrupole_coupling_size_MHz": 3.26, "highest_NQR_line_MHz": 0.624}, "V2": {"Vzz_1e21_V_per_m2": -2.03, "asymmetry": 0.68, "Vzz_axis": "along b", "isotope": "51V", "quadrupole_coupling_size_MHz": 2.55, "highest_NQR_line_MHz": 0.519}, "V3": {"Vzz_1e21_V_per_m2": 5.92, "asymmetry": 0.34, "Vzz_axis": "towards a neighbouring O", "isotope": "51V", "quadrupole_coupling_size_MHz": 7.45, "highest_NQR_line_MHz": 1.58}, "V4": {"Vzz_1e21_V_per_m2": 5.52, "asymmetry": 0.3, "Vzz_axis": "at 13° to its shortest bond (to O)", "isotope": "51V", "quadrupole_coupling_size_MHz": 6.94, "highest_NQR_line_MHz": 1.47}, "V5": {"Vzz_1e21_V_per_m2": -2.05, "asymmetry": 0.24, "Vzz_axis": "towards a neighbouring O", "isotope": "51V", "quadrupole_coupling_size_MHz": 2.58, "highest_NQR_line_MHz": 0.55}, "V6": {"Vzz_1e21_V_per_m2": -2.89, "asymmetry": 0.76, "Vzz_axis": "at 60° to its shortest bond (to O)", "isotope": "51V", "quadrupole_coupling_size_MHz": 3.64, "highest_NQR_line_MHz": 0.731}, "O1": {"Vzz_1e21_V_per_m2": 2.48, "asymmetry": 0.28, "isotope": "17O", "quadrupole_coupling_size_MHz": 1.54, "highest_NQR_line_MHz": 0.454}, "O2": {"Vzz_1e21_V_per_m2": 2.0, "asymmetry": 0.11, "isotope": "17O", "quadrupole_coupling_size_MHz": 1.24, "highest_NQR_line_MHz": 0.371}, "O3": {"Vzz_1e21_V_per_m2": 2.63, "asymmetry": 0.65, "isotope": "17O", "quadrupole_coupling_size_MHz": 1.63, "highest_NQR_line_MHz": 0.456}, "O4": {"Vzz_1e21_V_per_m2": 2.27, "asymmetry": 0.64, "isotope": "17O", "quadrupole_coupling_size_MHz": 1.41, "highest_NQR_line_MHz": 0.395}, "O5": {"Vzz_1e21_V_per_m2": -5.37, "asymmetry": 0.97, "isotope": "17O", "quadrupole_coupling_size_MHz": 3.32, "highest_NQR_line_MHz": 0.883}, "O6": {"Vzz_1e21_V_per_m2": -5.34, "asymmetry": 1.0, "isotope": "17O", "quadrupole_coupling_size_MHz": 3.31, "highest_NQR_line_MHz": 0.875}, "O7": {"Vzz_1e21_V_per_m2": 3.59, "asymmetry": 0.46, "isotope": "17O", "quadrupole_coupling_size_MHz": 2.22, "highest_NQR_line_MHz": 0.642}, "O8": {"Vzz_1e21_V_per_m2": 2.75, "asymmetry": 0.6, "isotope": "17O", "quadrupole_coupling_size_MHz": 1.7, "highest_NQR_line_MHz": 0.481}, "O9": {"Vzz_1e21_V_per_m2": 1.52, "asymmetry": 0.33, "isotope": "17O", "quadrupole_coupling_size_MHz": 0.94, "highest_NQR_line_MHz": 0.276}, "O10": {"Vzz_1e21_V_per_m2": 2.08, "asymmetry": 0.24, "isotope": "17O", "quadrupole_coupling_size_MHz": 1.29, "highest_NQR_line_MHz": 0.382}, "O11": {"Vzz_1e21_V_per_m2": -3.37, "asymmetry": 0.27, "isotope": "17O", "quadrupole_coupling_size_MHz": 2.08, "highest_NQR_line_MHz": 0.616}, "O12": {"Vzz_1e21_V_per_m2": 0.64, "asymmetry": 0.75, "isotope": "17O", "quadrupole_coupling_size_MHz": 0.396, "highest_NQR_line_MHz": 0.109}, "O13": {"Vzz_1e21_V_per_m2": -3.34, "asymmetry": 0.29, "isotope": "17O", "quadrupole_coupling_size_MHz": 2.07, "highest_NQR_line_MHz": 0.609}}}, "structure": {"cell": {"a": 11.941, "b": 3.664, "c": 10.135, "beta": 100.85}, "sites": [["V", "2a", 0, 0, 0], ["V", "2a", 0.0543, 0, 0.3633], ["V", "2a", 0.1259, 0, 0.7256], ["V", "2a", 0.7005, 0, 0.9971], ["V", "2a", 0.7586, 0, 0.3594], ["V", "2a", 0.8266, 0, 0.7231], ["O", "2a", 0.027, 0, 0.1654], ["O", "2a", 0.0899, 0, 0.5598], ["O", "2a", 0.161, 0, 0.9519], ["O", "2a", 0.2323, 0, 0.361], ["O", "2a", 0.2936, 0, 0.7469], ["O", "2a", 0.5325, 0, 0.9764], ["O", "2a", 0.5917, 0, 0.3624], ["O", "2a", 0.6654, 0, 0.7705], ["O", "2a", 0.7346, 0, 0.1625], ["O", "2a", 0.7992, 0, 0.5585], ["O", "2a", 0.853, 0, 0.9552], ["O", "2a", 0.9137, 0, 0.3613], ["O", "2a", 0.9739, 0, 0.7686]], "relaxed_in": "r²SCAN+U (U = 1 eV on V)", "starting_structure": "a measured one from the Crystallography Open Database"}, "ground_state": {"method": "r²SCAN+U", "program": "dft", "energy_above_hull_meV_per_atom": 0, "magnetic_order": "ferromagnetic", "kind_of_order_is_decided_in_this_method": false}, "notes_on_the_results": {"notes": ["At V2, a coarser mesh of k-points changes the gradient by 8%.", "At V5, a coarser mesh of k-points changes the gradient by 12%.", "By Löwdin's projections, V3's d orbitals hold 3.21 electrons, and dxy + dx²−y² − (dxz + dyz)/2 − dz² is +0.39, with z along the axis of Vzz; V4's d orbitals hold 3.21 electrons, and dxy + dx²−y² − (dxz + dyz)/2 − dz² is +0.37, with z along the axis of Vzz; V6's d orbitals hold 3.19 electrons, and dxy + dx²−y² − (dxz + dyz)/2 − dz² is −0.08, with z along the axis of Vzz. These counts move charge from anions to cations, so they compare only between sites with like neighbours, and to about 0.03 electron. A positive imbalance makes Vzz more positive, but uneven p orbitals, which aren't counted, often outweigh it.", "At O1, O2, O3, O4, O5, O6, O7, O8, O9, O10, O11, O12 and O13, a coarser mesh of k-points may change the gradient by up to a quarter, or by 0.04 × 10²¹ V/m² where it is small.", "Where the asymmetry is near 1, Vzz's sign and axis say little.", "The remaining notes are on the crystal's structure and ground state.", "The crystal's relaxation began in space group Pc with 38 atoms in the primitive cell, and ended within 0.03 Å of the higher symmetry of space group Cm.", "The magnetic order is undecided, since the lowest states are too close to rank with confidence.", "The electrons with a U may settle in several states, and this is the lowest that a search found in this cell.", "The crystal comes out as a metal with its U, which suits insulators: a U favours moments, and an order of charges or orbitals that would open a gap can be missed."]}, "run_times": {"this_property": ["r²SCAN+U single point with electric field gradients, 2 runs (38 atoms, spin-polarised): 2.4 min (120 k-points) and 3.3 min (240 k-points) on 16 vCPUs (AMD EPYC).", "r²SCAN+U single point (38 atoms, 210 k-points, spin-polarised): 3.3 min on 16 vCPUs (AMD EPYC).", "Together these used 2.4 vCPU-hours."]}}